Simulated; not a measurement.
{"formula": "Th2Se5", "space_group": "Pbcn", "property": "relaxed structure and ground state", "method": {"name": "r²SCANh", "program": "dft", "in_general": "The crystal is relaxed with density functional theory in a plane-wave PAW code, using r²SCANh, a hybrid of r²SCAN with a tenth of exact exchange, with spin. DFT starts from a learned potential's guess (PET-MAD or PET-OMat) where that lies near the starting structure, and from the starting structure too where the guess goes far. A few collinear magnetic orders are tried wherever a moment survives, and the relaxation keeps the starting symmetry unless such an order lowers it. All this is at 0 K, for perfectly ordered crystals, without zero-point energy, spin–orbit coupling, a Hubbard U or long-range dispersion forces. Here r²SCAN relaxes each crystal first and searches its magnetic orders. r²SCANh then relaxes it again on a coarser k-mesh, and its energy is corrected to the usual mesh by the change that r²SCAN shows between the two. That leaves an error of about 2 meV per atom in an insulator, and up to 20 in a metal. Where both functionals give a crystal no moments and a gap of over 0.15 eV, and r²SCAN shows that the coarser mesh displaces its structure, that is corrected in the same way."}, "notes": ["Thorium has no stable isotope, so this crystal is radioactive."], "structure": {"cell": {"a": 8.023, "b": 10.686, "c": 8.045}, "sites": [["Th", "8d", 0.2634, 0.1472, -0.0149], ["Se", "4c", 0, 0.7498, 0.25], ["Se", "8d", 0.1086, 0.1016, 0.3582], ["Se", "8d", 0.1331, 0.3924, 0.115]], "relaxed_in": "r²SCANh", "starting_structure": "a measured one from the Crystallography Open Database", "before_relaxation": {"space_group": "Pbcn", "cell": {"a": 7.922, "b": 10.715, "c": 7.938}, "sites": [["Th", "8d", 0.245, 0.147, 0.007], ["Se", "4c", 0, 0.755, 0.25], ["Se", "8d", 0.1, 0.112, 0.372], ["Se", "8d", 0.14, 0.4, 0.129]]}}, "values": {"volume_Å3_per_atom": 24.63, "density_g_per_cm3": 8.27, "formation_energy_eV_per_atom": -1.831, "band_gap_eV": 1.56, "least_direct_gap_eV": 1.61, "magnetic_order": "none"}, "measured": ["Measured at an unlisted temperature: a = 7.922 Å, b = 10.715 Å and c = 7.938 Å (Zeitschrift für Kristallographie 214, 341, 1999; COD 8103517). The relaxed volume is 2.4% larger. In the measured cell, the relaxed fractional coordinates put every atom within 0.23 Å of its measured place. One Th atom's nearest neighbours in the measured crystal include Se at 2.92 Å, and in the relaxed one those two lie 3.28 Å apart."], "notes_on_the_results": {"notes": ["Relaxed Th₂Se₅: space group Pbcn, 28 atoms in the primitive cell, 24.63 Å³ per atom, 8.27 g/cm³", "Neighbours: Th has 10 Se at 3.01 to 3.28 Å. Se1 has 4 Th (2 at 3.04 and 2 at 3.06 Å). Se2 has 2 Se at 2.46 and 2.93 Å and 4 Th (1 at 3.05, 1 at 3.11 and 2 at 3.28 Å). Se3 has 2 Se at 2.93 and 3.05 Å and 4 Th at 3.01 to 3.12 Å.", "DFT ends in this structure both from the starting structure and from a learned potential's guess. Those two relaxations were in r²SCAN, from whose result r²SCANh went on.", "Formation energy: −1.831 eV per atom, from fcc Th (space group Fm-3m) and trigonal Se (space group P3_121).", "Magnetism: no moments.", "r²SCAN had relaxed the crystal to 24.72 Å³ per atom.", "Band gap (r²SCANh): 1.56 eV, indirect, from a point near k = (0.43, 0.49, 0.08) to a point near k = (0.25, 0, 0.25). The least direct gap is 1.61 eV, at a point near k = (0.43, 0, 0.08). On this structure r²SCAN's gap is 1.16 eV, and its least direct gap is 1.20 eV. Here k is in the reciprocal axes of the conventional cell."]}, "run_times": {"this_calculation": ["The learned potential PET-MAD, first guess at the structure, which DFT may not use (28 atoms): 11 s on 4 vCPUs (Intel Xeon).", "r²SCAN single point, 5 runs (28 atoms): from 20 s (72 k-points) to 61 s (3×3×3 k-mesh, spin-polarised) on 16 vCPUs, summing to 3.1 min.", "r²SCAN single point, 2 runs (28 atoms, 8 k-points): 12 to 49 s each on 4 vCPUs.", "r²SCAN relaxation, 3 runs (28 atoms): from 25 s (3×3×3 k-mesh, 7 steps) to 42 s (64 k-points, 5 steps) on 16 vCPUs, summing to 1.7 min.", "r²SCAN relaxation, 2 runs (28 atoms, 8 k-points, 6 steps): 28 to 81 s each on 4 vCPUs.", "r²SCANh relaxation (28 atoms, 8 k-points, 5 steps): 2.1 min on 16 vCPUs (Intel Xeon).", "r²SCANh single point (28 atoms, 8 k-points): 54 s on 16 vCPUs (AMD EPYC).", "r²SCAN single point with band energies, 6 runs (28 atoms, 3×3×3 k-mesh): from 21 s (bands at 48 k-points) to 40 s (bands at 35 k-points) on 16 vCPUs, summing to 3.2 min.", "r²SCANh single point with band energies (28 atoms, 24 k-points, bands at 5 k-points): 94 s on 32 vCPUs (AMD EPYC).", "Together these used 4.0 vCPU-hours."]}}